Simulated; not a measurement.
{"formula": "CsK2Ag3P2", "space_group": "R-3m", "property": "spin–orbit splittings at the band edges", "method": {"name": "r²SCAN with spin–orbit coupling", "program": "dft", "known_error": "In our tests on 11 semiconductors with no atom heavier than tellurium, r²SCAN's split-off energies were typically 5% under the measured ones (in Carrier and Wei, arXiv:cond-mat/0403409), while its gaps are usually too narrow, and its spin splittings have had only one test against measurement (Sakano et al., arXiv:1205.3005)."}, "notes": ["The bands, and so the gap, were made self-consistent with spin–orbit coupling, with no atom moved.", "The crystal has an inversion, which with time reversal keeps every level twofold, so no band's spins are split.", "Coordinates of k are in the reciprocal axes of the conventional cell.", "The remaining notes are on the crystal's structure and ground state.", "The gap in r²SCAN+rVV10 is typically 20 to 30% too narrow, by our tests."], "values": {"r²SCAN_gap_without_the_coupling_eV": 1.26, "r²SCAN_gap_with_the_coupling_eV": 1.23, "valence_top_at": "zone-boundary point k = (0, 0, 1.5)", "conduction_bottom_at": "zone-boundary point k = (0, 0, 1.5)", "valence_spin_splitting_meV": 0, "valence_spin_splitting_coefficient_α_eV_Å": 0, "conduction_spin_splitting_meV": 0, "conduction_spin_splitting_coefficient_α_eV_Å": 0}, "structure": {"cell": {"a": 5.948, "c": 21.074}, "sites": [["Cs", "3a", 0, 0, 0], ["K", "6c", 0, 0, 0.4072], ["Ag", "9d", 0.5, 0, 0.5], ["P", "6c", 0, 0, 0.2497]], "relaxed_in": "r²SCAN+rVV10", "starting_structure": "a calculated one, made by putting other elements into a structure from the Materials Project or the Crystallography Open Database and relaxing it with the learned potential PET-OMat"}, "ground_state": {"method": "r²SCAN+rVV10", "program": "dft", "energy_above_hull_meV_per_atom": 0, "magnetic_order": "none"}, "notes_on_the_results": {"notes": ["Without the coupling, neither edge is a threefold level that lies clear of the other bands, so no split-off energy is given."]}, "run_times": {"this_property": ["r²SCAN single point, 2 runs (8 atoms): 4 s (50 k-points) and 6 s (196 k-points) on 4 vCPUs (AMD EPYC 9R45).", "r²SCAN single point with band energies, 2 runs (8 atoms, 50 k-points): 8 s (bands at 12 k-points) and 11 s (bands at 48 k-points) on 4 vCPUs (Intel Xeon 6975P-C).", "r²SCAN+SOC single point with band energies (8 atoms, 50 k-points, with a search for the band edges over many further k-points): 8 s on 16 vCPUs (Intel Xeon).", "Together these used 4.1 vCPU-minutes."]}}